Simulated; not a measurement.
{"property": "binding energies and charge levels of a defect pair", "host": "α-Al₂O₃", "formula": "Al2O3", "space_group": "R-3c", "defect": "C on a site of Al next to Ti on a site of Al", "symbol": "C_Al–Ti_Al", "method": "The defects' values and the gaps are calculated by DFT, and not measured. The main ones are the hybrid HSE06's, with PBE0's and r²SCAN's beside them where those were obtained. The program is the DFT code, a plane-wave PAW code, at 420 eV, with one mean-value k-point in each supercell. In every functional the cell is held at r²SCAN's lattice, and the host's sites and the distances between them are r²SCAN's. At each charge r²SCAN relaxed many starts in the small cell (sites, bonds made or broken, spins and random moves), and the best of those in the main cell. HSE06 then relaxed the best few at the charges that might be stable, with further starts where a carrier might settle on one atom. PBE0, whose gap is wider, relaxed HSE06's lowest states again. Charged cells have Kumagai and Oba's correction (Phys. Rev. B 89, 195205), by our own code, with the static permittivity. Band edges are the perfect crystal's in the same functional, a hybrid's from a coarse mesh plus r²SCAN's change to a fine one, and they aren't shifted to the measured gap. As a check of the size, r²SCAN's lowest structures were relaxed again in the large cell. There is no spin–orbit coupling, dispersion term or vibrational energy. Each run's spin is collinear and fixed. Open shells with no net spin were tried only on dangling bonds in a covalent crystal, or where some moments had turned over by themselves. Holes on separate anions were mostly tried only with parallel spins, so their net spin is undecided.", "known_error": "Against 60 measured levels of pairs, most of them in Si and none a deep one in an oxide, this method's HSE06 missed by 0.09 eV on average and by at most 0.42, so close levels or spins may be in the wrong order, and 14 of the 60 came out metastable or at or beyond a band's edge. Against 18 measured binding energies HSE06 missed by 0.21 eV on average and by at most 0.74, nearly always binding too strongly. Other functionals' values weren't checked against measurements. Levels in wide-gap oxides and nitrides are probably less sure, since they move with the share of exact exchange. The large cell moved about 95% of r²SCAN's levels and bindings by 0.09 eV or less, though it tends to move a layered host's further. Searching 61 defects again, with three times the random moves, found a lower state in HSE06 for 5 of them, by 0.2 to 0.5 eV, and at 7 of 183 stable charges.", "definitions": "The two parts are nearest neighbours of their kinds of site, except where an atom has left its site and joins them, and an interstitial lies beside its partner or on an atom beside it. A binding energy is the separate parts' energy less the pair's, so it's positive where they attract. At a fixed charge the parts share it in the cheapest way that their counted states allow, which may leave a hole (h⁺) or an electron (e⁻) to the crystal. At a given Fermi level each has its own stable charge, and electrons come and go at that level. A neutral defect is the lowest of its neutral state and its charged ones with their carriers given to the crystal, at the band's edge or self-trapped. Each charge has the lowest sites, shape and spin that were found for it, so a level may join states on unlike sites. Levels are thermodynamic. Stable charges, structures and unlabelled values are HSE06's. A level at or just beyond an edge is of a localised state, and may lie inside the real gap, above all where HSE06's is too narrow. Another functional's values are for the same charges, from its own valence band, and may lie outside its own gap. They're left out where no such state was obtained in it, or its lowest isn't counted. A state isn't counted if a carrier has over 30% of its weight spread on the far half of the atoms, so shallow, hydrogen-like levels are missing, and such a donor or acceptor shows as charged across the gap. Nor is one in which the host breaks down at an extreme charge, by joining its anions with more holes than the parts bring or by further atoms leaving their sites, though most that have a milder charge's shape do count, as do most pairs with v_O at +2. Such states weren't searched in full. A state's energy is its cell's less the perfect cell's, with its electrons exchanged at the valence band's top and no reservoir for its atoms. Its nearest atoms are in Å from its middle. An atom's moment is the spin in its share of the cell, which can be a neighbour's dangling bond's. A small v is a vacancy.", "notes_with_values_in_HSE06_unless_they_name_another_method": ["Some of these results are doubtful; see the notes after them."], "band_gap_eV": {"HSE06": 8.11, "PBE0": 8.86, "r2SCAN": 7.14}, "binding_energies": {"at_fixed_charge": [{"reaction": "C_Al(+1) + Ti_Al(+1) → C_Al–Ti_Al(+2)", "binding_eV": {"HSE06": 0.56, "PBE0": 0.56, "r2SCAN": 0.57, "r2SCAN_in_the_large_cell": 0.56}}, {"reaction": "C_Al(0) + Ti_Al(0) → C_Al–Ti_Al(0)", "binding_eV": {"HSE06": 1.32, "PBE0": 1.3, "r2SCAN": 1.59, "r2SCAN_in_the_large_cell": 1.58}}, {"reaction": "C_Al(-1) + Ti_Al(0) → C_Al–Ti_Al(-1)", "binding_eV": {"HSE06": 1.25, "PBE0": 1.25, "r2SCAN": 1.34, "r2SCAN_in_the_large_cell": 1.34}}, {"reaction": "C_Al(-3) + Ti_Al(0) → C_Al–Ti_Al(-3)", "binding_eV": {"HSE06": 1.46, "PBE0": 1.45, "r2SCAN": 1.75, "r2SCAN_in_the_large_cell": 1.78}}, {"reaction": "C_Al(-3) + Ti_Al(-1) → C_Al–Ti_Al(-4)", "doubt": "Undecided, since in HSE06 it would move by +1.1 eV with the rearranged states that aren't counted.", "binding_eV": {"HSE06": 1.25, "PBE0": 1.24, "r2SCAN": 1.55}}], "by_fermi_level_in_HSE06": [{"fermi_level": "the valence band's top", "reaction": "C_Al(+3) + Ti_Al(+1) + 2 e⁻ → C_Al–Ti_Al(+2)", "binding_eV": {"HSE06": -0.29}}, {"fermi_level": "mid-gap", "reaction": "C_Al(+1) + Ti_Al(+1) + 2 e⁻ → C_Al–Ti_Al(0)", "binding_eV": {"HSE06": 0.61}}, {"fermi_level": "the conduction band's bottom", "reaction": "C_Al(-3) + Ti_Al(-1) → C_Al–Ti_Al(-4)", "doubt": "Undecided, since in HSE06 it would move by +1.1 eV with the rearranged states that aren't counted.", "binding_eV": {"HSE06": 1.25}}], "between_neutral_defects_in_HSE06": {"binding_eV": {"HSE06": 1.32}, "with_their_carriers_in_the_crystal": []}}, "stable_charges_in_HSE06": [2, 0, -1, -3, -4], "charge_transition_levels": [{"transition": "(+2/0)", "above_valence_band_eV": {"HSE06": 4.03, "PBE0": 4.42, "r2SCAN": 3.19, "r2SCAN_in_the_large_cell": 3.18}, "below_conduction_band_in_HSE06_eV": 4.08}, {"transition": "(0/-1)", "above_valence_band_eV": {"HSE06": 5.09, "PBE0": 5.47, "r2SCAN": 4.55, "r2SCAN_in_the_large_cell": 4.54}, "below_conduction_band_in_HSE06_eV": 3.01}, {"transition": "(-1/-3)", "above_valence_band_eV": {"HSE06": 5.98, "PBE0": 6.37, "r2SCAN": 5.0, "r2SCAN_in_the_large_cell": 4.99}, "below_conduction_band_in_HSE06_eV": 2.12}, {"transition": "(-3/-4)", "above_valence_band_eV": {"HSE06": 6.45, "PBE0": 6.84, "r2SCAN": 5.72}, "below_conduction_band_in_HSE06_eV": 1.65}], "levels_of_metastable_charges_between": [{"transition": "(+2/+1)", "above_valence_band_eV": {"HSE06": 4.38, "r2SCAN": 3.42}, "below_conduction_band_in_HSE06_eV": 3.72}, {"transition": "(+1/0)", "above_valence_band_eV": {"HSE06": 3.68, "r2SCAN": 2.95}, "below_conduction_band_in_HSE06_eV": 4.43}, {"transition": "(-1/-2)", "above_valence_band_eV": {"HSE06": 6.22, "r2SCAN": 5.04}, "below_conduction_band_in_HSE06_eV": 1.89}, {"transition": "(-2/-3)", "above_valence_band_eV": {"HSE06": 5.75, "r2SCAN": 4.96}, "below_conduction_band_in_HSE06_eV": 2.35}], "parts_alone": {"C_Al": {"stable_charges_in_HSE06": [3, 2, 1, 0, -1, -3], "charge_transition_levels": [{"transition": "(+3/+2)", "above_valence_band_eV": {"HSE06": 0.26, "PBE0": 0.63, "r2SCAN": -0.33, "r2SCAN_in_the_large_cell": -0.34}, "below_conduction_band_in_HSE06_eV": 7.85}, {"transition": "(+2/+1)", "above_valence_band_eV": {"HSE06": 0.6, "PBE0": 0.98, "r2SCAN": 0.0, "r2SCAN_in_the_large_cell": 0.03}, "below_conduction_band_in_HSE06_eV": 7.51}, {"transition": "(+1/0)", "above_valence_band_eV": {"HSE06": 4.75, "PBE0": 5.13, "r2SCAN": 3.79, "r2SCAN_in_the_large_cell": 3.77}, "below_conduction_band_in_HSE06_eV": 3.36}, {"transition": "(0/-1)", "above_valence_band_eV": {"HSE06": 5.03, "PBE0": 5.42, "r2SCAN": 4.3, "r2SCAN_in_the_large_cell": 4.29}, "below_conduction_band_in_HSE06_eV": 3.08}, {"transition": "(-1/-3)", "above_valence_band_eV": {"HSE06": 6.09, "PBE0": 6.47, "r2SCAN": 5.21, "r2SCAN_in_the_large_cell": 5.21}, "below_conduction_band_in_HSE06_eV": 2.02}], "levels_of_metastable_charges_between": [{"transition": "(-1/-2)", "above_valence_band_eV": {"HSE06": 6.22, "PBE0": 6.6, "r2SCAN": 5.25, "r2SCAN_in_the_large_cell": 5.25}, "below_conduction_band_in_HSE06_eV": 1.89}, {"transition": "(-2/-3)", "above_valence_band_eV": {"HSE06": 5.96, "PBE0": 6.34, "r2SCAN": 5.16, "r2SCAN_in_the_large_cell": 5.16}, "below_conduction_band_in_HSE06_eV": 2.15}]}, "Ti_Al": {"stable_charges_in_HSE06": [1, 0, -1], "charge_transition_levels": [{"transition": "(+1/0)", "above_valence_band_eV": {"HSE06": 4.07, "PBE0": 4.45, "r2SCAN": 3.61, "r2SCAN_in_the_large_cell": 3.61}, "below_conduction_band_in_HSE06_eV": 4.04}, {"transition": "(0/-1)", "above_valence_band_eV": {"HSE06": 6.25, "PBE0": 6.63, "r2SCAN": 5.53, "r2SCAN_in_the_large_cell": 5.52}, "below_conduction_band_in_HSE06_eV": 1.86}]}}, "states": [{"method": "HSE06", "charge": 5, "stable_for_fermi_levels_eV": null, "net_spin_μB": 1, "structure": "One C lies 0.77 Å from a 6-fold site of Al, with 3 O at 1.28 to 1.30 Å. One Ti lies on a 6-fold site of Al, with 6 O at 1.78 to 2.38 Å. Those two atoms are 3.20 Å apart. Its largest moments, in μB, are 0.74 on O, -0.71 on O, 0.65 on O, 0.29 on O, -0.22 on O and 0.21 on O. With opposed moments it may be a broken-symmetry stand-in, in which case the true spin state and the gaps to other spins may differ.", "energy_eV": {"HSE06": -1671.774}, "of_which_Kumagai_Oba_correction_eV": 4.055}, {"method": "HSE06", "charge": 4, "stable_for_fermi_levels_eV": null, "net_spin_μB": 2, "structure": "One Ti lies on a 6-fold site of Al, with 6 O at 1.80 to 2.25 Å. One C lies 0.80 Å from a 6-fold site of Al, with 3 O at 1.29 Å. Those two atoms are 3.05 Å apart. Its largest moments, in μB, are 0.76 on O, 0.70 on O and 0.24 on O.", "energy_eV": {"HSE06": -1672.713}, "of_which_Kumagai_Oba_correction_eV": 2.641}, {"method": "HSE06", "charge": 3, "stable_for_fermi_levels_eV": null, "net_spin_μB": 1, "structure": "One C lies 0.84 Å from a 6-fold site of Al, with 3 O at 1.29 Å. One Ti lies on a 6-fold site of Al, with 6 O at 1.86 to 2.10 Å. Those two atoms are 3.43 Å apart. Its largest moments, in μB, are 0.67 on O and 0.27 on O.", "energy_eV": {"HSE06": -1672.971}, "of_which_Kumagai_Oba_correction_eV": 1.517}, {"method": "HSE06", "charge": 2, "stable_for_fermi_levels_eV": [0.0, 4.03], "net_spin_μB": 0, "structure": "One C lies 0.87 Å from a 6-fold site of Al, with 3 O at 1.29 Å. One Ti lies on a 6-fold site of Al, with 6 O at 1.89 to 1.99 Å. Those two atoms are 3.33 Å apart.", "energy_eV": {"HSE06": -1673.03}, "of_which_Kumagai_Oba_correction_eV": 0.697, "nearest_atoms": ["C 0.00 0.00 1.66", "Ti 0.00 0.00 -1.66", "O -0.65 -1.11 1.68", "O -0.64 1.12 1.68", "O 1.29 0.00 1.68", "O 0.79 1.37 -0.62", "O 0.79 -1.37 -0.62", "O -1.58 0.00 -0.62", "O 1.68 0.12 -2.72", "O -0.95 1.40 -2.72", "O -0.74 -1.52 -2.72"]}, {"method": "HSE06", "charge": 1, "stable_for_fermi_levels_eV": null, "net_spin_μB": 1, "structure": "One C lies 0.67 Å from a 6-fold site of Al, with 3 O at 1.39 Å. One Ti lies on a 6-fold site of Al, with 6 O at 1.87 to 2.02 Å. Those two atoms are 3.08 Å apart. Its largest moments, in μB, are 0.68 on C.", "energy_eV": {"HSE06": -1668.648}, "of_which_Kumagai_Oba_correction_eV": 0.186}, {"method": "HSE06", "charge": 0, "stable_for_fermi_levels_eV": [4.03, 5.09], "net_spin_μB": 0, "structure": "One C lies between the sites, with 3 O at 1.44 Å and 1 Ti at 2.16 Å. One Ti lies on a 6-fold site of Al, with 6 O at 1.91 to 2.14 Å and 1 C at 2.16 Å. A 6-fold site of Al is empty, 1.46 Å from the C and 3.63 Å from the Ti. Those two atoms are 2.16 Å apart.", "energy_eV": {"HSE06": -1664.97}, "of_which_Kumagai_Oba_correction_eV": 0, "nearest_atoms": ["C 0.00 0.00 -0.23", "Ti 0.00 0.00 1.93", "O 0.73 -1.16 -0.66", "O 0.64 1.21 -0.66", "O -1.37 -0.06 -0.66", "O 1.83 0.09 1.39", "O -0.99 1.54 1.39", "O -0.84 -1.63 1.39", "O -0.78 1.33 -3.14", "O -0.77 -1.34 -3.14", "O 1.54 0.01 -3.14", "O 0.73 -1.29 3.47", "O 0.75 1.28 3.47", "O -1.48 0.01 3.47", "Al 0.00 0.00 -4.16"], "next_state_found": {"method": "HSE06", "higher_by_eV": {"HSE06": 1.11}, "net_spin_μB": 0, "structure": "One C lies 0.67 Å from a 6-fold site of Al, with 3 O at 1.39 Å. One Ti lies on a 6-fold site of Al, with 6 O at 1.95 to 2.07 Å. Those two atoms are 3.14 Å apart. Its largest moments, in μB, are -0.87 on Ti and 0.69 on C. With opposed moments it may be a broken-symmetry stand-in, in which case the true spin state and the gaps to other spins may differ."}}, {"method": "HSE06", "charge": -1, "stable_for_fermi_levels_eV": [5.09, 5.98], "net_spin_μB": 1, "structure": "One C lies between the sites, with 3 O at 1.47 Å and 1 Ti at 2.18 Å. One Ti lies on a 6-fold site of Al, with 6 O at 1.98 to 2.17 Å and 1 C at 2.18 Å. A 6-fold site of Al is empty, 1.46 Å from the C and 3.64 Å from the Ti. Those two atoms are 2.18 Å apart. Its largest moments, in μB, are 0.88 on Ti.", "energy_eV": {"HSE06": -1659.878}, "of_which_Kumagai_Oba_correction_eV": 0.128, "nearest_atoms": ["C 0.00 0.00 -0.24", "Ti 0.00 -0.01 1.94", "O -1.39 -0.07 -0.70", "O 0.63 1.24 -0.70", "O 0.76 -1.17 -0.70", "O -0.85 -1.70 1.36", "O 1.90 0.11 1.35", "O -1.04 1.60 1.37", "O -0.78 1.34 -3.15", "O -0.76 -1.34 -3.15", "O 1.54 0.01 -3.15", "O 0.74 -1.31 3.50", "O -1.50 0.02 3.50", "O 0.76 1.30 3.50", "Al 0.00 0.00 -4.16"], "next_state_found": {"method": "HSE06", "higher_by_eV": {"HSE06": 1.79}, "net_spin_μB": 1, "structure": "One C lies 0.99 Å from a 4-fold site of O, with 2 O at 1.25 to 1.42 Å and 1 Al at 1.95 Å. One Ti lies on a 6-fold site of Al, with 6 O at 1.89 to 2.07 Å and 1 C at 2.36 Å. A 6-fold site of Al is empty, 1.46 Å from the C and 3.26 Å from the Ti. Those two atoms are 2.36 Å apart. Of the host's other atoms, these have drawn apart: O–Al from 1.97 to 2.73 Å. Its largest moments, in μB, are 0.66 on Ti and 0.17 on C."}}, {"method": "HSE06", "charge": -2, "stable_for_fermi_levels_eV": null, "net_spin_μB": 0, "structure": "One C lies 0.62 Å from a 4-fold site of O, with 1 O at 1.24 Å, 1 Al at 1.91 Å and 1 Ti at 1.98 Å. One Ti lies on a 6-fold site of Al, with 6 O at 1.87 to 2.07 Å and 1 C at 1.98 Å. A 6-fold site of Al is empty, 1.81 Å from the C and 3.18 Å from the Ti. Those two atoms are 1.98 Å apart. Of the host's other atoms, these have drawn apart: O–Al from 1.97 to 2.76 Å.", "energy_eV": {"HSE06": -1653.661}, "of_which_Kumagai_Oba_correction_eV": 0.585}, {"method": "HSE06", "charge": -3, "stable_for_fermi_levels_eV": [5.98, 6.45], "net_spin_μB": 1, "structure": "One C lies 0.59 Å from a 4-fold site of O, with 1 O at 1.30 Å, 1 Ti at 1.87 Å and 1 Al at 1.89 Å. One Ti lies on a 6-fold site of Al, with 1 C at 1.87 Å and 6 O at 1.93 to 2.13 Å. A 6-fold site of Al is empty, 1.90 Å from the C and 3.14 Å from the Ti. Those two atoms are 1.87 Å apart. Of the host's other atoms, these have drawn apart: O–Al from 1.97 to 2.70 Å. Its largest moments, in μB, are 0.44 on Ti, 0.29 on C and 0.13 on O.", "energy_eV": {"HSE06": -1647.908}, "of_which_Kumagai_Oba_correction_eV": 1.399, "nearest_atoms": ["C 0.48 0.38 0.32", "Ti 0.90 -0.88 -0.99", "O -0.23 0.66 -0.73", "Al 0.92 1.90 1.38", "O 0.00 -2.40 -0.17", "O 2.76 -1.02 -0.16", "O -2.42 2.02 -0.23", "O -2.16 -1.18 -0.24", "O -0.52 -1.00 -2.50", "O 1.72 0.43 -2.40", "O -2.92 0.49 2.13", "O 1.79 -2.19 -2.42", "O -0.61 -0.85 2.15", "O -0.62 1.89 2.21", "O 2.04 0.53 2.14", "Al 0.98 1.93 -1.53", "Al -1.39 0.51 3.14", "O 2.47 1.88 -0.20", "Al -3.59 1.78 1.13"]}, {"method": "HSE06", "charge": -4, "stable_for_fermi_levels_eV": [6.45, 8.11], "net_spin_μB": 0, "structure": "One O lies between the sites, with 1 C at 1.44 Å, 1 Ti at 1.84 Å, 3 Al at 1.91 to 2.44 Å and 4 O at 2.09 to 2.47 Å. One C lies 0.32 Å from a 4-fold site of O, with 1 O at 1.44 Å, 3 Al at 1.88 to 2.20 Å and 1 Ti at 1.89 Å. One Ti lies on a 6-fold site of Al, with 6 O at 1.84 to 2.10 Å and 1 C at 1.89 Å. A 6-fold site of Al is empty, 4.44 Å from the O, 3.13 Å from the C and 3.51 Å from the Ti.", "energy_eV": {"HSE06": -1641.456}, "of_which_Kumagai_Oba_correction_eV": 2.435, "nearest_atoms": ["O 0.41 0.71 1.57", "C 0.41 -0.38 0.62", "Ti -0.42 1.21 0.00", "Al -0.51 -1.70 1.60", "Al 2.00 -0.19 2.12", "O -2.17 1.09 0.86", "Al 1.93 -0.21 -0.61", "O -1.28 0.12 -1.40", "O -1.44 -3.04 -1.28", "O 1.44 -1.73 -1.33", "O 0.39 2.91 0.81", "O 1.10 1.24 -1.43", "O 1.45 1.40 3.24", "O -1.12 2.61 -1.40", "O 0.37 -2.88 -3.65", "O -1.94 -1.52 -3.66", "O 0.39 -0.20 -3.65", "Al -0.32 1.17 3.73", "O -1.21 -0.34 3.05", "Al 1.99 2.56 1.73", "Al -0.39 -1.53 -4.64", "O 2.75 1.11 0.86", "Al -2.60 -2.80 -2.65"], "next_state_found": {"method": "HSE06", "higher_by_eV": {"HSE06": 0.32}, "net_spin_μB": 0, "structure": "One O lies between the sites, with 1 C at 1.41 Å, 1 Al at 1.72 Å and 1 Ti at 1.92 Å. One Ti lies on a 6-fold site of Al, with 1 C at 1.81 Å and 6 O at 1.92 to 2.13 Å. One C lies 0.34 Å from a 4-fold site of O, with 1 O at 1.41 Å, 1 Ti at 1.81 Å and 2 Al at 1.86 to 1.98 Å. A 6-fold site of Al is empty, 4.73 Å from the O, 3.47 Å from the Ti and 4.17 Å from the C."}}, {"method": "HSE06", "charge": -5, "stable_for_fermi_levels_eV": null, "net_spin_μB": 1, "structure": "One C lies 0.54 Å from a 4-fold site of O, with 1 O at 1.51 Å, 2 Al at 1.86 to 1.92 Å and 1 Ti at 1.89 Å. One Ti lies on a 6-fold site of Al, with 1 C at 1.89 Å and 6 O at 2.01 to 2.13 Å. A 6-fold site of Al is empty, 3.93 Å from the C and 3.45 Å from the Ti. Those two atoms are 1.89 Å apart. Of the host's other atoms, these have drawn apart: Al–O from 1.97 to 2.85 Å. Its largest moments, in μB, are 0.89 on Ti.", "energy_eV": {"HSE06": -1633.192}, "of_which_Kumagai_Oba_correction_eV": 3.987}], "search": {"charges_tried": [-6, -5, -4, -3, -2, -1, 0, 1, 2, 3, 4, 5, 6], "r2SCAN_relaxations_in_the_small_cell": 815, "r2SCAN_relaxations_in_the_main_cell": 85, "HSE06_relaxations": 33}, "host_crystal": {"lattice": "relaxed in r²SCAN", "primitive_cell_Å": ["-4.7587 0.0000 0.0000", "2.3794 -4.1212 0.0000", "-2.3794 1.3737 4.3315"], "atoms_Å": ["Al -4.7587 0.0000 1.9243", "Al 0.0000 -2.7474 2.4072", "Al -2.3794 -1.3737 0.2415", "Al -2.3794 -1.3737 4.0901", "O -3.3008 0.0000 3.2487", "O -1.4579 -2.7474 1.0829", "O -3.1083 -2.8586 3.2487", "O -1.6504 0.1112 1.0829", "O -0.7289 -1.2626 3.2487", "O -4.0298 -1.4849 1.0829"], "static_permittivity_in_r2SCAN_xx_yy_zz": [9.3, 9.3, 11.3], "supercells": {"small": {"atoms": 80, "nearest_image_Å": 9.5}, "main": {"atoms": 190, "nearest_image_Å": 12.7, "matrix": [[-2, -3, -1], [0, 2, -1], [3, 0, -1]], "k_point": [0.23, -0.23, -0.25]}, "large": {"atoms": 380, "nearest_image_Å": 16.1}}}, "notes_on_the_results": {"notes_with_values_in_HSE06_unless_they_name_another_method": ["C_Al–Ti_Al(0) has rearranged so that its parts' sites are 3.85 Å apart, against 2.65 Å for the nearest such sites, so its binding and levels aren't those of a plain pair on nearest sites. One on neighbouring sites was 1.11 eV higher.", "C_Al–Ti_Al(-1) has rearranged so that its parts' sites are 3.85 Å apart, against 2.65 Å for the nearest such sites, so its binding and levels aren't those of a plain pair on nearest sites. One on neighbouring sites was 1.79 eV higher.", "C_Al–Ti_Al(-3) has rearranged so that the C lies 0.59 Å from a site of O, so its binding and levels aren't those of a plain pair on nearest sites.", "C_Al–Ti_Al(-4) has rearranged so that the C lies 0.32 Å from a site of O, so its binding and levels aren't those of a plain pair on nearest sites.", "C_Al–Ti_Al(-4) has more of the host's atoms off their sites than at +2, so its further carriers may be held by the rearranged host as much as by the defect.", "C_Al–Ti_Al(-6) has a state in which atoms of the host have left their sites, which isn't counted, whether the host or a guest holds the further electrons. It would lie under the more positive charges for a Fermi level above 7.84 eV.", "C_Al–Ti_Al(-5) has a state in which atoms of the host have left their sites, which isn't counted, whether the host or a guest holds the further electrons. It would lie under the more positive charges for a Fermi level above 7.66 eV.", "C_Al–Ti_Al(-4) has a state in which atoms of the host have left their sites, which isn't counted, whether the host or a guest holds the further electrons. It would lie under the more positive charges for a Fermi level above 5.79 eV. The state that is given lies 1.06 eV above it.", "C_Al(-3) has another spin within 0.1 eV, so its spin is undecided.", "C_Al(-3) has more of the host's atoms off their sites than at +1, so its further carriers may be held by the rearranged host as much as by the defect.", "C_Al(-5) has a state in which atoms of the host have left their sites, which isn't counted, whether the host or a guest holds the further electrons. It would lie under the more positive charges for a Fermi level above 6.60 eV.", "C_Al(-4) has a state in which atoms of the host have left their sites, which isn't counted, whether the host or a guest holds the further electrons. It would lie under the more positive charges for a Fermi level above 6.11 eV."]}, "run_times": ["search of many r²SCAN relaxations, four at a time, in the small cell, 17 runs (80 atoms): 432 to 1,573 s each on 16 vCPUs (AMD EPYC).", "r²SCAN relaxation, in the main cell, 87 runs: 32 to 264 s each on 8 vCPUs (AMD EPYC, Intel Xeon).", "HSE06 band edges, in the primitive cell (10 atoms): 9 s on 32 vCPUs (AMD EPYC).", "r²SCAN band edges, in the primitive cell, 2 runs (10 atoms): 8 to 29 s each on 32 vCPUs (AMD EPYC).", "HSE06 relaxation, in the main cell, 34 runs: 5 to 16 s each on one H100.", "r²SCAN relaxation, in the large cell: 32 s on 32 vCPUs (AMD EPYC).", "r²SCAN relaxation, in the large cell, 7 runs: 6 to 10 s each on one H100.", "PBE0 relaxation, in the main cell, 8 runs: 5 to 13 s each on one H100.", "PBE0 band edges, in the primitive cell (10 atoms): 10 s on 32 vCPUs (AMD EPYC)."]}